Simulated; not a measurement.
{"formula": "TlPuSe2", "space_group": "P6_3/mmc", "property": "magnetic ground state among collinear orders", "method": {"name": "r²SCAN+rVV10", "program": "dft", "known_error": "On compounds of Ce, Yb and the actinides in our tests, it told rightly whether a magnet has a net moment or is an antiferromagnet in 29 of 41, and gave moments to 30 of 43 that have no magnetic order."}, "notes": ["The moments are spins alone, and a site's is that within a sphere whose radius is about 0.4 of its atom's shortest bond.", "The values with spin–orbit coupling rest on a further run, with no atom moved and the spins started along c. All the others leave it out. A small change in an actinide's spin doesn't show that the coupling matters little.", "A partly filled 5f shell has several states in r²SCAN, and a calculation can end in one that is up to 0.1 eV per atom above the lowest, with another gap and another ranking of the magnetic orders.", "The moments on plutonium are the spins alone, without the orbital moment, which opposes the spin and is usually as large or larger. The real moments on plutonium, and their order, may be quite different, or they may vanish. With five 5f electrons plutonium's real moment is about 1 μB at most, and with six it is zero, so a larger spin here doesn't mean a larger real moment.", "r²SCAN puts the filled 5f levels of plutonium too high and the empty ones too low, so the real gap may be much wider than r²SCAN's."], "caution": "Some of these results are doubtful; see the notes after them.", "values": {"magnetic_order": "antiferromagnetic", "kind_of_order_is_decided_in_this_method": false, "net_moment_μB_per_formula_unit": 0.0, "site_moments_μB": {"Pu": [4.82, -4.82], "Se": [0.07, -0.07]}, "with_spin_orbit": {"sizes_of_spin_moments_μB": {"Pu": 4.64}}, "without_it_on_the_same_k_points": {"sizes_of_spin_moments_μB": {"Pu": 4.82}}, "list_of_orders_from_another_structure_or_filling": [{"order": "spins opposed in 2/3 of the Pu–Pu pairs at 4.26 Å, 1/3 at 7.37 Å and none at 7.59 Å", "energy_meV_per_magnetic_atom": -94}, {"order": "spins opposed in 2/3 of the Pu–Pu pairs at 4.26 Å, 1/3 at 7.37 Å and all at 7.59 Å", "energy_meV_per_magnetic_atom": -94}, {"order": "spins opposed in 2/3 of the Pu–Pu pairs at 4.26 Å, 2/3 at 7.37 Å and all at 7.59 Å", "energy_meV_per_magnetic_atom": -88}, {"order": "spins opposed in 2/3 of the Pu–Pu pairs at 4.26 Å, 2/3 at 7.37 Å and half at 7.59 Å", "energy_meV_per_magnetic_atom": -87}, {"order": "parallel spins", "energy_meV_per_magnetic_atom": 0}, {"order": "the ground state's order (spins opposed in none of the Pu–Pu pairs at 4.26 Å, none at 7.37 Å and all at 7.59 Å)", "energy_meV_per_magnetic_atom": 82}]}, "structure": {"cell": {"a": 4.251, "c": 15.289}, "sites": [["Tl", "2c", "1/3", "2/3", 0.25], ["Pu", "2a", 0, 0, 0], ["Se", "4f", "1/3", "2/3", 0.604]], "relaxed_in": "r²SCAN+rVV10", "starting_structure": "a calculated one from the Alexandria database"}, "ground_state": {"method": "r²SCAN+rVV10", "program": "dft", "energy_above_hull_meV_per_atom": 0}, "notes_on_the_results": {"notes": ["By their coarse meshes of k-points, the list's energies can be several meV off.", "The magnetic order is undecided, since the lowest states are too close to rank with confidence. One of them has a net moment of 5.0 μB per formula unit, and the values are for another. Spins are parallel out to 7.36 Å, and opposed in all of the Pu–Pu pairs at 7.64 Å and in none at 8.50 Å. The spins form alternating (001) layers, 7.6 Å apart.", "This is the lowest state found from eight collinear starts. The list's distances and energies, per Pu, are from rougher runs with fewer k-points, on the structure to which parallel spins first relaxed. With the two compared states relaxed and with the full k-points, this state lies 1.0 meV per Pu below parallel spins. The order that is lowest in the list ends 4.0 meV per Pu above this one. The gap depends on the order: in r²SCAN+rVV10 and on the same k-points, another state, with a net moment of 5.0 μB per formula unit, has a gap that is 0.11 eV narrower. The list leaves out further states, from −87 up.", "Parallel spins gain 99 meV per Pu by a distortion that changes the crystal's symmetry, to which an opposed order led, and the comparison allows for that. Much of that gain may come from another filling of the f orbitals, and not from the atoms' moves.", "A distortion to a lower symmetry strains the crystal by up to 0.7% and shifts atoms by up to 0.03 Å, which is averaged out in the structure that is given.", "The list is from before parallel spins gained 99 meV per Pu, so its differences hold much of that gain, and aren't couplings of the spins."]}}